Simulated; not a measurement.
{"formula": "ZnSO4·H2O", "space_group": "C2/c", "property": "refractive index and optical absorption", "method": {"name": "r²SCAN by independent particles, moved to HSE06's gap, without excitons, local fields, phonons or spin–orbit coupling", "program": "dft", "known_error": "In our tests on 54 crystals with direct gaps over 1.2 eV, it missed the refractive index measured below the gap by 3% on average, while Abbe numbers were about a quarter too high, and absorption near the edge was often only half the measured."}, "notes": ["The onsets share the error of HSE06's gap. In our tests on 19 crystals other than halides to which it gave over 6 eV, HSE06 missed the measured gap, mostly an edge of absorption, by 0.65 eV on average, and was usually too narrow.", "The remaining notes are on the crystal's structure and ground state.", "The gap in r²SCAN is typically 20 to 30% too narrow, by our tests."], "structure": {"cell": {"a": 6.822, "b": 7.713, "c": 7.497, "beta": 116.1}, "sites": [["Zn", "4c", 0.25, 0.25, 0], ["H", "8f", 0.0878, 0.0415, 0.7056], ["S", "4e", 0, 0.4103, 0.25], ["O", "4e", 0, 0.8837, 0.25], ["O", "8f", 0.0179, 0.3016, 0.0968], ["O", "8f", 0.1975, 0.4771, 0.8408]], "relaxed_in": "r²SCAN", "starting_structure": "a measured one from the Crystallography Open Database"}, "values": {"refractive_index_at_long_wavelengths": 1.62, "electronic_permittivity": 2.63, "refractive_index_at_589_nm": 1.63, "refractive_index_at_589_nm_by_polarisation": {"at 48° from c": 1.61, "along b": 1.62, "at 21° from a": 1.67}, "birefringence_at_long_wavelengths": 0.057, "birefringence_at_589_nm": 0.059, "abbe_number": 82, "onset_of_direct_absorption_at_1_per_μm_eV": 7.9, "onset_above_band_gap_eV": 1.27, "onset_of_direct_absorption_at_10_per_μm_eV": 8.71, "direct_absorption_at_589_nm_per_μm": 0, "efficiency_of_an_ideal_solar_cell_0.5_μm_thick_by_direct_absorption_percent": 0.0}, "measured": ["Measured: refractive index 1.63 (gunningite, at 589 nm, greatest principal value).", "Measured: refractive index 1.57 (gunningite, at 589 nm, least principal value).", "Measured: refractive index 1.576 (gunningite, at 589 nm, middle principal value)."], "ground_state": {"method": "r²SCAN", "program": "dft", "energy_above_hull_meV_per_atom": 0, "magnetic_order": "none"}, "notes_on_the_results": {"notes": ["Every transition is moved up by 1.38 eV, which makes the least direct gap 6.63 eV, as in HSE06. That is also its band gap.", "The transition across r²SCAN's least direct gap, at Γ, is forbidden or nearly so: its Kane energy 2|p|²/m is under 0.01 eV. The first transition at that point whose mean Kane energy is 1 eV or more lies 1.92 eV higher.", "Direct absorption that is under 1 per μm, but can still matter in a thick piece, begins at the least direct gap of 6.63 eV.", "Some polarisation reaches 1 per μm at 7.79 eV, and at 8.10 eV all of them do, a spread of 0.31 eV. The first polarisation lies at 37° from c and the last at 6° from a, 84° apart.", "Up to 14 eV, the mean ε₂, smoothed, has a peak of 3.5 at 11.6 eV."]}, "run_times": {"this_property": ["HSE06 single point with band energies (18 atoms, 30 k-points, bands at 4 k-points): 13 s on 16 vCPUs (AMD EPYC).", "r²SCAN single point with independent-particle optics, 2 runs (18 atoms, 96 k-points): 14 s (1 k-point for the optics, 30 empty bands) and 2.5 min (44 empty bands) on 4 vCPUs (AMD EPYC).", "Together these used 14 vCPU-minutes."]}}